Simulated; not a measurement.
{"formula": "La3SeS2", "space_group": "Immm", "property": "plasma frequency and Fermi velocity", "method": {"name": "r²SCAN+rVV10", "program": "The DFT code and BoltzTraP2 26.3.1", "known_error": "In our tests on 28 metals, its plasma frequencies missed the measured ones by 13% in the median and were mostly too high, most of all in the magnets Fe and FeSn, at 1.7 and 2.6 times the measured."}, "notes": ["BoltzTraP2 interpolated the bands from 1513 irreducible k-points. The sums over the Fermi surface are at 300 K, without spin–orbit coupling. The plasma frequency is Drude's, unscreened. All electrons are taken to have one mean free path λ, which isn't calculated. Correlations that make electrons heavier are left out."], "caution": "The crystal's structure or ground state is in some doubt; see the notes after the results.", "structure": {"cell": {"a": 4.19, "b": 5.943, "c": 12.615}, "sites": [["La", "2a", 0, 0, 0], ["La", "4i", 0, 0, 0.3264], ["Se", "2d", 0.5, 0, 0.5], ["S", "4j", 0.5, 0, 0.1644]], "relaxed_in": "r²SCAN+rVV10", "starting_structure": "a calculated one from the Alexandria database"}, "values": {"plasma_frequency_eV": 5.29, "rms_fermi_velocity_1e5_m_per_s": 6.79, "resistivity_times_mean_free_path_1e-16_ohm_m2": 12.7, "lowest_plasma_frequency_eV": 4.93, "highest_plasma_frequency_eV": 5.62, "resistivity_times_mean_free_path_along_best_axis_1e-16_ohm_m2": 11.6, "resistivity_times_mean_free_path_along_worst_axis_1e-16_ohm_m2": 14.1}, "ground_state": {"method": "r²SCAN+rVV10", "program": "dft", "energy_above_hull_meV_per_atom": 11, "magnetic_order": "none"}, "notes_on_the_results": {"notes": ["The plasma frequency is 5.62 eV along b, 5.28 along a and 4.93 along c, with a root mean square of 5.29. On their own k-mesh, these sums have 0.61 states per eV and atom at the Fermi level.", "The resistivity times λ is 11.6 × 10⁻¹⁶ Ω m² along b, 12.5 along a and 14.1 along c, with a harmonic mean of 12.7.", "The remaining notes are on the crystal's structure and ground state.", "Another structure of this formula, one from OQMD in space group P-3m1, lies 8 meV per atom below the crystal."]}, "run_times": {"this_property": ["r²SCAN+rVV10 single point with band energies (6 atoms, 320 k-points, bands at 93 k-points): 18 s on 4 vCPUs (AMD EPYC).", "r²SCAN+rVV10 single point with band energies, 6 runs (6 atoms, 320 k-points): from 12 s (bands at 221 k-points) to 26 s (bands at 1,513 k-points) on 16 vCPUs (AMD EPYC), summing to 93 s.", "BoltzTraP2, band interpolation and Boltzmann transport, 4 runs (6 atoms, 5 bands): from 6 s (93 irreducible k-points) to 11 s (1,513 irreducible k-points) on 4 vCPUs (AMD EPYC), summing to 33 s.", "Together these used 28 vCPU-minutes."]}}